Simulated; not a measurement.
{"material": "amorphous Al₂O₃ on GaN", "family": "amorphous insulators on GaN and silicon carbide", "design": {"channel": "GaN", "host": "Al", "guest": "Al", "share": 0.1, "nitrogen": 0}, "what": "one cell of amorphous Al₂O₃", "formula": "Al50O75", "method": "Quenched from the melt with the learned potential PET-MAD, which also gave the vibrations, and relaxed with its cell in r²SCAN (our DFT code). The gap with vibrations is from one snapshot, so its difference from the gap at rest is noisy. A gap is at Γ. It passes over one filled level for every 20 anions, and up to as many empty ones that are spread over fewer than ten atoms. Our DFT code is version 0.2.0, and VASP is version 6.6.1, in our patched build r10. PET-MAD gives forces in two ways, as the gradient of its energy and by a quicker direct prediction, which needn't agree with it. This cell was quenched with the gradient, and the glasses in the method's own check against measurements with the direct forces. The optical permittivity is from r²SCAN in VASP.", "check_against_measurements": {"summary": "Barriers for holes were compared with 18 photoemission values from three groups, mostly of simple oxides on GaN. A change of insulator within one group's values was 0.63 eV off, against 1.03 eV for predicting no change, but among the metal oxides alone it was hardly better than predicting no change. Barriers for electrons failed the same check (1.6 eV off, no better than no change), and oxynitrides, the interface's own dipole and the other properties are unchecked.", "properties": {"barrier for holes": {"bar": "missed, with an error in a change of 0.63 eV, where 0.5 was allowed and predicting no change gives 1.03", "least_change_taken_as_resolved": "0.65 eV"}}, "failed": {"barrier for electrons": "an error in a change of 1.63 eV, against a bar of 0.50 and 1.60 for predicting no change"}}, "known_limit": "Against 12 measured cases on GaN and SiC, ten of this method's conduction edges were within about 0.8 eV, as often high as low. MgO's was about 3 eV too low, and that of an oxide of Al and Ti 1.5 eV too high. So a change in the barrier for electrons between insulators was no better than predicting none.", "caveats": ["By our own rule, a cell is partly crystallised if its cations' strongest Bragg peak is over half a perfect crystal's. Glassy ones have 0.15 to 0.4 of it, and some lie between.", "The hybrid's gaps of these glasses can miss those of real films by about 2 eV either way. Silica's is 9.9 eV against a measured 8.9 (Afanas'ev and Stesmans, 2000), and MgO's barriers on GaN are 2.3 eV for holes and 0.1 for electrons, against a measured 1.2 and 2.8 (Supardan and colleagues, 2019)."], "quench_ps": 13.8, "partly_crystallised": false, "density_g_cm3": 2.796, "optical_permittivity_zz": 2.593, "gap_ev": {"r2scan": 4.336, "hse06": 5.409, "dielectric_dependent_pbe0": 7.517, "dielectric_dependent_pbe0_with_vibrations": 7.279}, "cations": {"Al": {"anions_around": 4.26, "median_bond_angstrom": 1.791}}, "largest_force_left_ev_angstrom": 0.049, "structure_from_learned_potential": {"lattice_angstrom": [[11.495, 0.0, 0.0], [0.0, 11.495, 0.0], [0.0, 0.0, 11.495]], "sites_fractional": [["O", 0.6956, 0.0661, 0.0188], ["O", 0.6274, 0.1695, 0.2505], ["Al", 0.6947, 0.8185, 0.7125], ["O", 0.9737, 0.449, 0.1104], ["Al", 0.1755, 0.5153, 0.8261], ["O", 0.8077, 0.5074, 0.9971], ["O", 0.9772, 0.0184, 0.7324], ["Al", 0.7914, 0.8707, 0.4946], ["Al", 0.3449, 0.008, 0.3396], ["O", 0.0412, 0.2302, 0.4541], ["O", 0.7305, 0.3276, 0.6317], ["O", 0.6133, 0.7935, 0.2503], ["Al", 0.8655, 0.5349, 0.4863], ["Al", 0.1786, 0.172, 0.4809], ["O", 0.2252, 0.3799, 0.8588], ["Al", 0.9389, 0.4411, 0.9565], ["O", 0.3134, 0.5269, 0.1096], ["Al", 0.6331, 0.4278, 0.7043], ["O", 0.7123, 0.7442, 0.571], ["Al", 0.8118, 0.0113, 0.1024], ["O", 0.7799, 0.1865, 0.4305], ["O", 0.7528, 0.4821, 0.783], ["O", 0.1486, 0.3771, 0.273], ["Al", 0.9896, 0.6852, 0.8227], ["O", 0.5586, 0.5297, 0.6298], ["O", 0.2197, 0.765, 0.0781], ["Al", 0.4973, 0.7474, 0.8682], ["O", 0.1313, 0.4525, 0.5179], ["O", 0.2633, 0.626, 0.8796], ["O", 0.5265, 0.2911, 0.0699], ["O", 0.8548, 0.6909, 0.892], ["Al", 0.3436, 0.6559, 0.4217], ["Al", 0.3929, 0.484, 0.2249], ["O", 0.392, 0.0059, 0.6418], ["O", 0.2367, 0.0315, 0.447], ["O", 0.6323, 0.6992, 0.8032], ["Al", 0.4454, 0.9455, 0.7808], ["Al", 0.0458, 0.3307, 0.1786], ["O", 0.7261, 0.2942, 0.0149], ["O", 0.3329, 0.5129, 0.3668], ["Al", 0.8316, 0.4953, 0.1437], ["O", 0.4139, 0.3374, 0.2451], ["Al", 0.8256, 0.0057, 0.7606], ["Al", 0.2185, 0.4109, 0.3969], ["O", 0.4586, 0.0556, 0.0896], ["O", 0.4553, 0.9331, 0.4188], ["Al", 0.5413, 0.9857, 0.5533], ["O", 0.1072, 0.7869, 0.8651], ["Al", 0.5553, 0.0233, 0.9775], ["O", 0.7653, 0.8956, 0.847], ["Al", 0.9073, 0.2517, 0.3713], ["O", 0.1697, 0.1235, 0.6281], ["Al", 0.225, 0.8125, 0.2257], ["Al", 0.8061, 0.194, 0.936], ["O", 0.2251, 0.684, 0.5026], ["O", 0.0273, 0.5349, 0.8721], ["O", 0.672, 0.9702, 0.4462], ["O", 0.9062, 0.0928, 0.0014], ["O", 0.8194, 0.8558, 0.0957], ["O", 0.5962, 0.1303, 0.6048], ["O", 0.981, 0.6386, 0.4645], ["Al", 0.0071, 0.3623, 0.5434], ["Al", 0.6668, 0.2429, 0.5201], ["O", 0.9621, 0.8883, 0.5029], ["O", 0.9616, 0.7482, 0.6901], ["O", 0.3001, 0.189, 0.0495], ["Al", 0.7127, 0.0769, 0.3371], ["Al", 0.3057, 0.0282, 0.0612], ["O", 0.5104, 0.0873, 0.84], ["O", 0.4465, 0.6912, 0.0025], ["O", 0.5672, 0.8994, 0.6798], ["Al", 0.0551, 0.1159, 0.002], ["Al", 0.3022, 0.6455, 0.0234], ["O", 0.9322, 0.2441, 0.2267], ["Al", 0.6618, 0.2783, 0.1562], ["Al", 0.6706, 0.5341, 0.2925], ["Al", 0.1773, 0.8709, 0.9703], ["O", 0.5776, 0.3156, 0.8028], ["O", 0.8168, 0.0202, 0.2491], ["O", 0.5493, 0.3058, 0.4534], ["O", 0.3524, 0.7529, 0.2986], ["Al", 0.1089, 0.6048, 0.5543], ["O", 0.9218, 0.4783, 0.622], ["O", 0.286, 0.2804, 0.4531], ["Al", 0.7735, 0.7974, 0.9624], ["Al", 0.6047, 0.1678, 0.7541], ["O", 0.2871, 0.9548, 0.2084], ["Al", 0.2497, 0.9907, 0.6005], ["Al", 0.613, 0.6318, 0.5365], ["O", 0.1725, 0.8731, 0.6608], ["O", 0.0959, 0.7951, 0.2953], ["O", 0.1233, 0.157, 0.8671], ["Al", 0.5583, 0.6133, 0.0677], ["O", 0.6756, 0.6967, 0.0222], ["O", 0.8349, 0.7988, 0.3569], ["O", 0.0885, 0.2599, 0.0498], ["O", 0.9807, 0.275, 0.6715], ["O", 0.3036, 0.9485, 0.9265], ["O", 0.4959, 0.6887, 0.4515], ["O", 0.5371, 0.5552, 0.213], ["O", 0.3994, 0.14, 0.299], ["Al", 0.2296, 0.7451, 0.7603], ["Al", 0.209, 0.2648, 0.9495], ["Al", 0.8591, 0.3733, 0.7242], ["O", 0.5317, 0.8886, 0.9107], ["Al", 0.059, 0.1532, 0.7283], ["O", 0.1291, 0.9941, 0.0499], ["O", 0.7831, 0.6186, 0.2209], ["O", 0.3794, 0.7911, 0.7727], ["O", 0.7557, 0.1387, 0.798], ["O", 0.8978, 0.316, 0.8732], ["O", 0.7245, 0.4074, 0.2199], ["O", 0.9041, 0.398, 0.424], ["Al", 0.0133, 0.882, 0.6479], ["Al", 0.5939, 0.3564, 0.9512], ["O", 0.7137, 0.5534, 0.4392], ["O", 0.788, 0.9307, 0.6381], ["Al", 0.4269, 0.2032, 0.1508], ["Al", 0.7223, 0.5895, 0.8942], ["Al", 0.4982, 0.8035, 0.3425], ["Al", 0.4259, 0.2677, 0.381], ["Al", 0.7611, 0.7783, 0.2242], ["Al", 0.986, 0.7812, 0.3928], ["O", 0.1527, 0.6126, 0.7033], ["O", 0.5861, 0.5065, 0.9575]]}, "structure_after_r2scan": {"lattice_angstrom": [[11.362, -0.182, -0.24], [-0.182, 11.565, 0.172], [-0.24, 0.172, 11.532]], "sites_fractional": [["O", 0.694, 0.068, 0.0133], ["O", 0.6203, 0.1726, 0.2428], ["Al", 0.7017, 0.8164, 0.7086], ["O", 0.9779, 0.4524, 0.1084], ["Al", 0.1682, 0.5212, 0.8284], ["O", 0.8027, 0.5057, 0.9991], ["O", 0.9807, 0.0191, 0.7369], ["Al", 0.7913, 0.8735, 0.4915], ["Al", 0.3379, 0.0071, 0.345], ["O", 0.0397, 0.2316, 0.46], ["O", 0.7334, 0.3266, 0.6336], ["O", 0.6104, 0.7984, 0.244], ["Al", 0.8721, 0.5341, 0.4878], ["Al", 0.1776, 0.1711, 0.4843], ["O", 0.2189, 0.3886, 0.8693], ["Al", 0.9322, 0.444, 0.9564], ["O", 0.3077, 0.5263, 0.112], ["Al", 0.6367, 0.4256, 0.6999], ["O", 0.7132, 0.7468, 0.5684], ["Al", 0.8095, 0.0124, 0.1031], ["O", 0.7774, 0.1896, 0.428], ["O", 0.757, 0.4855, 0.7813], ["O", 0.1463, 0.3759, 0.2789], ["Al", 0.9799, 0.6896, 0.8272], ["O", 0.5612, 0.5254, 0.6212], ["O", 0.2106, 0.7609, 0.0826], ["Al", 0.4989, 0.7466, 0.8712], ["O", 0.1388, 0.4511, 0.5208], ["O", 0.2538, 0.634, 0.8856], ["O", 0.5272, 0.2952, 0.068], ["O", 0.8531, 0.6936, 0.904], ["Al", 0.3511, 0.6499, 0.4153], ["Al", 0.3923, 0.478, 0.225], ["O", 0.3941, 0.9999, 0.6328], ["O", 0.2297, 0.033, 0.4477], ["O", 0.6308, 0.7006, 0.8018], ["Al", 0.4575, 0.9405, 0.7689], ["Al", 0.0446, 0.3309, 0.1783], ["O", 0.7264, 0.292, 0.0105], ["O", 0.3398, 0.5068, 0.3664], ["Al", 0.8383, 0.5021, 0.1447], ["O", 0.4138, 0.3328, 0.2424], ["Al", 0.8264, 0.009, 0.7581], ["Al", 0.2213, 0.4089, 0.4022], ["O", 0.4627, 0.0534, 0.0903], ["O", 0.4504, 0.9263, 0.418], ["Al", 0.5418, 0.9835, 0.5468], ["O", 0.1013, 0.7899, 0.8641], ["Al", 0.5498, 0.0218, 0.975], ["O", 0.7695, 0.8949, 0.8432], ["Al", 0.9064, 0.2579, 0.3717], ["O", 0.1741, 0.1206, 0.6321], ["Al", 0.2204, 0.8106, 0.2268], ["Al", 0.802, 0.1908, 0.9362], ["O", 0.2395, 0.6787, 0.4988], ["O", 0.0188, 0.5391, 0.8691], ["O", 0.6698, 0.9718, 0.4414], ["O", 0.9054, 0.0944, 0.005], ["O", 0.8142, 0.8587, 0.0969], ["O", 0.5961, 0.1298, 0.5988], ["O", 0.9874, 0.6416, 0.4685], ["Al", 0.011, 0.3612, 0.5489], ["Al", 0.6702, 0.2445, 0.5178], ["O", 0.9629, 0.8908, 0.5034], ["O", 0.9401, 0.7533, 0.6967], ["O", 0.3031, 0.1859, 0.0558], ["Al", 0.7088, 0.0803, 0.3325], ["Al", 0.3056, 0.027, 0.065], ["O", 0.5089, 0.083, 0.8316], ["O", 0.4443, 0.6878, 0.0028], ["O", 0.5739, 0.8986, 0.6747], ["Al", 0.0562, 0.1152, 0.0056], ["Al", 0.2967, 0.6491, 0.0297], ["O", 0.9237, 0.2513, 0.2273], ["Al", 0.6685, 0.2821, 0.1517], ["Al", 0.6762, 0.5292, 0.2911], ["Al", 0.1697, 0.8702, 0.9746], ["O", 0.5779, 0.312, 0.7973], ["O", 0.8119, 0.0265, 0.2485], ["O", 0.5547, 0.3123, 0.4488], ["O", 0.3516, 0.7474, 0.2914], ["Al", 0.1218, 0.6024, 0.5512], ["O", 0.9289, 0.4752, 0.6235], ["O", 0.2893, 0.2778, 0.4552], ["Al", 0.7688, 0.7987, 0.963], ["Al", 0.6043, 0.1671, 0.7479], ["O", 0.2844, 0.9539, 0.212], ["Al", 0.246, 0.9876, 0.6007], ["Al", 0.6191, 0.6294, 0.5304], ["O", 0.1659, 0.8706, 0.6616], ["O", 0.0933, 0.7987, 0.2991], ["O", 0.1253, 0.162, 0.8743], ["Al", 0.5554, 0.6028, 0.0623], ["O", 0.672, 0.6924, 0.0207], ["O", 0.8322, 0.8003, 0.3577], ["O", 0.0909, 0.2564, 0.0588], ["O", 0.9864, 0.2738, 0.6773], ["O", 0.3002, 0.9435, 0.9386], ["O", 0.5036, 0.6874, 0.4422], ["O", 0.54, 0.5478, 0.2094], ["O", 0.4032, 0.1364, 0.3068], ["Al", 0.2253, 0.7494, 0.7657], ["Al", 0.2103, 0.2701, 0.9599], ["Al", 0.865, 0.3734, 0.7268], ["O", 0.5375, 0.8874, 0.909], ["Al", 0.0664, 0.152, 0.732], ["O", 0.1224, 0.9894, 0.051], ["O", 0.7872, 0.6205, 0.2209], ["O", 0.3792, 0.794, 0.7735], ["O", 0.7561, 0.1376, 0.795], ["O", 0.8967, 0.3177, 0.8755], ["O", 0.7311, 0.4089, 0.2188], ["O", 0.9066, 0.4004, 0.4262], ["Al", 0.0038, 0.8835, 0.6531], ["Al", 0.5921, 0.3545, 0.9454], ["O", 0.7195, 0.5534, 0.4383], ["O", 0.7939, 0.9348, 0.6337], ["Al", 0.4406, 0.1978, 0.1573], ["Al", 0.7197, 0.5896, 0.8923], ["Al", 0.4982, 0.8063, 0.3359], ["Al", 0.4258, 0.2671, 0.381], ["Al", 0.7576, 0.7779, 0.2231], ["Al", 0.9856, 0.7858, 0.3968], ["O", 0.1516, 0.6177, 0.7012], ["O", 0.5801, 0.5039, 0.9486]]}, "run_times": ["r²SCAN and HSE06 on the channel's crystal in our DFT code (4 atoms): 11 s on 16 vCPUs (Intel Xeon).", "melt and quench of the insulator on the channel with PET-MAD, 10 runs (307 atoms): 891 to 2,521 s each on 16 vCPUs (AMD EPYC, Intel Xeon).", "r²SCAN relaxation of the stack in our DFT code, 10 runs (397 atoms): 236 to 641 s each on 16 vCPUs (AMD EPYC, Intel Xeon).", "melt, quench and vibrations of the glass with PET-MAD, on its energy's gradient, 6 runs (125 atoms): 4,815 to 4,886 s each on 4 vCPUs (AMD EPYC).", "r²SCAN relaxation of the glass in our DFT code, 6 runs (125 atoms): 53 to 286 s each on 16 vCPUs (AMD EPYC).", "levels of the glass in our DFT code, once with HSE06 and twice with dielectric-dependent PBE0, 6 runs (125 atoms): 140 to 307 s each on 16 vCPUs (AMD EPYC, Intel Xeon)."]}